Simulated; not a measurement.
{"formula": "Ba3Mg2As4", "space_group": "C2/m", "property": "surface energy and work function", "of": {"face": "(2 0 -1)", "termination": "half a plane of Ba, with As at 1.50 Å beneath it as cut"}, "method": {"name": "r²SCAN+rVV10 on a slab", "program": "dft", "known_error": "In our r²SCAN tests, work functions were 0.2 eV too low on average and up to 0.7 (37 faces of 16 crystals), and five elements' mean surface energies within 21% of measurement; compounds' are untested."}, "notes": ["The surface stress is rough: in our test on one face of a metal, it went from 0.8 to 1.9 N/m with the mesh and the thickness.", "The cut leaves half of one plane on each side, and a face that ends in a whole plane can have very different values.", "The cut breaks 12.3 Ba–As (3.28 to 3.39 Å) bonds per nm², for the two new faces together.", "The slab is bare and stoichiometric. A learned potential (PET-OMat) chose its cut and starting positions, from which r²SCAN+rVV10 relaxed it. A reconstruction may have been missed, and no other thickness was tried."], "caution": "Some of these results are doubtful; see the notes after them.", "structure": {"cell": {"a": 17.124, "b": 4.563, "c": 7.296, "beta": 112.28}, "sites": [["Ba", "2a", 0, 0, 0], ["Ba", "4i", 0.1403, 0, 0.5642], ["Mg", "4i", 0.3237, 0, 0.0252], ["As", "4i", 0.207, 0, 0.1822], ["As", "4i", 0.4873, 0, 0.3204]], "relaxed_in": "r²SCAN+rVV10", "starting_structure": "a calculated one, made by putting other elements into a structure from the Materials Project or the Crystallography Open Database and relaxing it with the learned potential PET-OMat", "slab": {"atoms": 36, "thickness_A": 13.0, "surface_cell": {"a": 9.13, "b": 9.19, "gamma": 75.6}}}, "values": {"surface_energy_J_per_m2": 0.63, "work_function_eV": null, "tensile_surface_stress_averaged_over_directions_N_per_m": 0.5, "outer_atoms_move_out_from_slab_middle_A": {"Ba": -0.27}}, "ground_state": {"method": "r²SCAN+rVV10", "program": "dft", "energy_above_hull_meV_per_atom": 7, "magnetic_order": "none"}, "notes_on_the_results": {"notes": ["The crystal has next to no gap, but the slab has one of 0.39 eV, and its Fermi level is taken at the middle of that. So its levels are unreliable, and aren't given as values.", "The remaining notes are on the crystal's structure and ground state.", "The ground state's bands, in r²SCAN+rVV10, touch or overlap only slightly, and that functional can close a real gap."]}, "run_times": {"this_property": ["The learned potential PET-OMat, first guess at the structure, which DFT may not use (9 atoms): 8 s on 4 vCPUs (AMD EPYC).", "The learned potential PET-OMat, screening and relaxations of candidate slabs, 3 runs (at most 112 atoms): from 42 s (1 face) to 4.1 min (15 faces) on 16 vCPUs (AMD EPYC), summing to 5.7 min.", "r²SCAN+rVV10 relaxation in a fixed cell, 3 runs (cell with vacuum): from 60 s (45 atoms, 15 k-points, 5 steps) to 79 s (36 atoms, 20 k-points, 4 steps) on 16 vCPUs (AMD EPYC), summing to 3.4 min.", "r²SCAN+rVV10 single point, 6 runs: from 59 s (18 atoms, 360 k-points) to 81 s (36 atoms, 48 k-points, cell with vacuum) on 16 vCPUs (AMD EPYC), summing to 6.8 min.", "r²SCAN+rVV10 single point with band energies (36 atoms, 36 k-points, bands at 14 k-points, cell with vacuum): 91 s on 16 vCPUs (AMD EPYC).", "Together these used 4.6 vCPU-hours.", "These runs were for 3 cuts of its faces together."]}}